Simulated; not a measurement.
{"formula": "Ba2InZrO6", "space_group": "Fm-3m", "property": "orbital make-up of the electronic states", "method": {"name": "r²SCAN, with Löwdin's projections of the states", "program": "our DFT code", "known_error": "In our tests on 61 crystals, our DFT code and VASP agreed within 0.05 eV on a centre and 1 point on a share nine times in ten, but another choice of orbitals often changes a share by 10 to 60% of itself, and typically moves a centre by 0.1 eV, or by 0.3 for an early metal's d and 0.7 for a metal's p."}, "notes": ["Our DFT code projects the states on free atoms' orbitals, made orthogonal by Löwdin's method, and our own script averages over energy, so counts and shares are approximate.", "A shell's centre is the mean energy of the middle 80% of its filled states, over all its element's atoms, and its marks are the means around their 10% and 90% points. Its count includes its share of the bonds, so a formally empty shell has one too.", "What a shell has below the lowest energy that is counted, as in the 2s bands of N, O and F, is left out, so its count can be short.", "Energies are from the Fermi level, and states are counted down to −12 eV, or −17 for Ba 5p and In 5s. A shell may have gaps between its marks, so its centre is a mean and needn't be a level. Weight in a distant band can pull a mark far out, and the centre too.", "Densities of states are of both spins, and are converged to about 5%, except beside narrow peaks and in dips. Those at the Fermi level are averaged over about 0.1 eV, so beside a steep edge they take in its tail.", "The rest of the states lies in shells that aren't named, such as most elements' outer s, or in no orbital, as between the atoms. Most metals' empty p shells aren't projected on, so their neighbours' counts and shares take in part of that weight.", "The empty d shell of Ba is projected on for the shares, and not for the counts.", "The d shell of Ba is wide enough to take in part of the neighbours' states, so its weight at the Fermi level can be too high.", "These states are calculated without spin–orbit coupling, which would split Ba 5p and In 5p.", "The remaining notes are on the crystal's structure and ground state.", "r²SCAN can give a metal moments that are too large, or that the real one lacks, and can choose the wrong order."], "caution": "The crystal's structure or ground state is in some doubt; see the notes after the results.", "values": {"filled_shells": {"Ba 5p": {"electrons_per_atom": 5.9, "centre_eV": -10.52, "lower_mark_eV": -10.7, "upper_mark_eV": -10.0}, "In 5s": {"electrons_per_atom": 0.5, "centre_eV": -4.81, "lower_mark_eV": -8.9, "upper_mark_eV": -3.9}, "In 5p": {"electrons_per_atom": 0.7, "centre_eV": -2.92, "lower_mark_eV": -5.8, "upper_mark_eV": -1.3}, "Zr 4d": {"electrons_per_atom": 1.9, "centre_eV": -2.54, "lower_mark_eV": -5.1, "upper_mark_eV": -1.5}, "O 2p": {"electrons_per_atom": 5.1, "centre_eV": -1.5, "lower_mark_eV": -3.5, "upper_mark_eV": -0.4}}, "states_at_the_fermi_level_per_eV_per_atom": 0.56, "mean_states_per_eV_per_atom_in_ranges_from_the_fermi_level": {"−1.5 to 0 eV": 1.24, "−0.3 to 0 eV": 0.83, "0 to 0.3 eV": 0.34, "0 to 1.5 eV": 0.067}, "shares_at_the_fermi_level_percent": {"O 2p": 95, "Ba 5d": 1, "the rest": 3}, "states_at_the_fermi_level_per_eV_per_atom_of_its_element": {"Ba 5d": 0.034, "In 5s": 0.001, "In 5p": 0.013, "Zr 4d": 0.016, "O 2p": 0.89}}, "structure": {"cell": {"a": 8.451}, "sites": [["Ba", "8c", 0.25, 0.25, 0.25], ["In", "4a", 0, 0, 0], ["Zr", "4b", 0.5, 0.5, 0.5], ["O", "24e", 0.2538, 0, 0]], "relaxed_in": "r²SCAN", "starting_structure": "a calculated one from the Materials Project"}, "ground_state": {"method": "r²SCAN", "program": "our DFT code", "energy_above_hull_meV_per_atom": 67, "magnetic_order": "ferromagnetic"}, "notes_on_the_results": {"notes": ["Within 1.5 eV of the Fermi level the density of states, per eV and atom and averaged over about 0.1 eV, is highest (1.55) at −1.15 eV. It stays above half of that from −1.58 to −0.12 eV, which reaches beyond those 1.5 eV. Within 1.5 eV of the Fermi level it is lowest (0.000) at the upper end of that range.", "The remaining notes are on the crystal's structure and ground state.", "The crystal's carriers and moments are those of holes in its anions' p bands. A functional without exact exchange spreads such holes too far, and so can a hybrid on the same symmetric structure. A real crystal would probably trap them, on single anions or in bonds between two, and not be a magnetic metal."]}, "run_times": {"this_property": ["Our DFT code, r²SCAN single point with density of states, 2 runs (10 atoms, 7×7×7 k-mesh, 14×14×14 k-mesh for the density of states, spin-polarised): 17 s each on 16 vCPUs (AMD EPYC).", "Of these, the runs added for the analysis of the shells (methods run: r²SCAN) used 4.5 vCPU-minutes.", "Of these, the runs added for the analysis of the Fermi level (methods run: r²SCAN) used 4.5 vCPU-minutes.", "A calculation may also rest on runs that weren't added for it."]}}